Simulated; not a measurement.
{"film": "amorphous In–Zn oxide (In:Zn = 1:3)", "defect": "an oxygen vacancy", "method": "Plane-wave PAW DFT in VASP 6.6.1, with the potentials In_d, Ga_d_GW, Zn, O and H, at 450 eV, in a periodic amorphous cell of about 72 metal atoms, made self-consistent at the one k-point (¼, ¼, ¼). Each run begins with a rough one in PBEsol, which in a charged cell gives a BRMIX warning, as it starts from neutral atoms. Every run is a single point at a structure that r²SCAN relaxed in our DFT code, in a cell that a learned potential had quenched. A defect's structure is a minimum from a search about one site. It needn't be the lowest there, nor its charge the stable one. The cell has one defect for about 100 O, and a uniform background cancels any charge. Its O are matched to the perfect film's by the least movement, which also names any vacant site, and a distance from the defect is from the nearest of that site and its H. r²SCAN and LAK are meta-GGAs, and HSE06 is a screened hybrid. A shift is a core electron's binding energy, as XPS sees it, less its element's mean in the perfect cell. An initial-state shift has no hole, and is that of the depth of r²SCAN's 1s level, for the metals too. A shift with the hole comes from the cost in total energy of taking an electron from one atom's O 1s, In 3d, Ga 2p or Zn 2p shell and out of the cell, while the valence electrons relax, without spin, and the atoms and the other core electrons are held. That cost less the 1s level's depth is set against its mean over eight O, or two atoms of that metal, drawn at random from the perfect cell, and the difference is added to the initial-state shift. A defect's cell is aligned with the perfect one on the levels of the half of the atoms that lie furthest from the defect. The atoms described are any hydroxyl's O, the nearest metal to any H on metal and, where electrons are trapped, the nearby metal or pair of metals whose spheres gain most s electrons in r²SCAN. Beside an H, those must also match the metals that hold the electrons in our DFT code. If that leaves no O or no metal, the most changed one is added, which is that within 4 Å whose 1s level the defect moves most, up or down. In, Ga and Zn count as bonded to O within 2.65, 2.35 and 2.5 Å, and to H within 2.45, 2.2 and 2.25, and H to O within 1.3.", "film's_making": "The film is modelled by 7 cubic, periodic and stoichiometric cells of 153 atoms, with no surface and no hydrogen of their own. A learned potential cooled each from a melt, at 30 K/ps from 1,900 to 700 K, at no pressure. Most compositions were cooled more slowly, but those like this one then tend to crystallise. 3 more of this film's cells were dropped for beginning to crystallise. r²SCAN relaxed the cells to zero pressure, though a cube keeps a shear stress of about 1 GPa, and aged them: it put a vacancy (neutral, and +2) or a proton at each O, or a hydride beside each metal atom, relaxed, undid that and relaxed again, and kept any form that was over 0.04 eV lower with no O–O or metal–metal bond. A wider search can still find lower ones. A sputtered or ALD film isn't made so, and its structure may differ.", "known_errors": "An initial-state shift can have the wrong sign beside a defect: in our first 450 or so defects, r²SCAN's hole added 0.4 to 1.0 eV at a hydroxyl, and took 0.3 to 1.0 eV from a metal with trapped electrons, 0.2 ± 0.1 from a hydride's metal and 0.1 ± 0.2 from an O beside a vacancy. Beside a charged defect that was alone, with no free carriers, the shifts would be roughly 0.2 eV higher for each positive charge and lower for each negative one, which can be 100% of them, and that isn't added. The few drawn atoms leave the zero of the shifts with a hole unsure by about 0.04 eV, or 8% of a shift of 0.5 eV. In five defects' cells, a cutoff of 600 eV or four k-points moved r²SCAN's shifts by at most 0.01 eV, or 2% of their mean size. Between gases, such shifts were within about 5% of those of PySCF with all electrons, though each metal had only two or three gases. No larger cell was tried, and no second code has repeated a film.", "lab_check": "Against hydroxyls' measured O 1s shifts in eight crystalline hydroxides and oxyhydroxides, r²SCAN's were 14% (0.16 eV) off on average, mostly too small, which passes our bar of 25%. LAK's and HSE06's were 12% off. In amorphous InGaZnO₄, ZnGa₂O₄ and ZnAl₂O₄, seven separations of O 1s from a metal's line, less the same in that metal's own oxide, were 92% (0.23 eV) off in r²SCAN, which misses that bar, though the sources themselves scatter by 0.1 to 0.3 eV. The shifts of metal–metal bonds in GaSe and InSe had the right sign and were 33% too small, but are too few for a test. No shift at a vacancy or a hydride was checked.", "series": "XPS shifts: oxygen vacancies in amorphous In–Zn oxide (In:Zn = 1:3)", "cell": {"name": "cell 2, site 130", "atoms_with_no_defect": "In18 Zn54 O81", "side_Å": 12.27, "film's_density_g/cm³": 6.03}, "charge": "0", "metals_about_the_vacant_site_in_the_perfect_film": "InZn3", "atoms_within_4_Å_of_the_defect_or_described_below,_by_their_numbers_in_this_cell,_xyz_in_Å": "the vacant site: 0.00 0.00 0.00; In 13: 1.39 0.59 -0.78; Zn 26: 0.02 0.36 1.80; Zn 40: -1.70 0.33 -0.83; Zn 19: 0.75 -2.15 -0.30; O 131: -0.21 -1.92 1.45; O 80: -2.16 0.44 1.62; O 117: -2.17 -1.64 -0.83; O 106: 2.54 -1.26 -0.47; O 102: 0.69 -1.75 -2.34; O 88: -0.41 2.54 1.56; O 112: -1.25 0.55 -2.78; O 116: 2.15 0.02 2.26; Zn 41: -1.19 -1.77 -2.61; Zn 69: -2.06 -2.62 0.98; O 101: 1.98 0.73 -2.83; O 118: 2.99 1.98 -0.21; In 14: -0.38 3.65 -0.20; Zn 71: 3.08 -1.57 1.39; O 127: 0.49 3.12 -2.07; O 97: -3.46 1.26 -1.07; O 74: 0.05 1.14 3.79; Zn 52: 3.16 1.66 1.76", "about_this_form": ["In r²SCAN this form's highest filled level lies 0.3 to 0.7 eV under the conduction edge. "], "atoms": [{"line": "O 1s of atom 80", "is": "the most changed O within 4 Å", "neighbours_(and_how_many_O_each_metal_has)": "In at 2.05 Å (4 O), Zn at 2.12 Å (4 O), Zn at 2.14 Å (5 O), Zn at 2.19 Å (5 O)", "from_the_defect_Å": 2.74, "in_the_perfect_film": "In at 2.04 Å (5 O), Zn at 2.04 Å (4 O), Zn at 2.05 Å (5 O), Zn at 2.43 Å (5 O), Zn at 2.45 Å (5 O)", "moved_from_there_Å": 0.2, "initial-state_shift_in_r²SCAN_eV": 0.34, "of_which_the_change_from_the_perfect_film_eV": 0.38, "shift_with_the_hole_eV": {"r²SCAN": 0.09, "LAK": 0.06, "HSE06": 0.12}}, {"line": "In 3d of atom 13", "is": "a metal with a share of the trapped electrons", "neighbours": "O at 2.14, 2.19 and 2.20 Å; nearest metal Zn at 2.86 Å", "from_the_defect_Å": 1.7, "in_the_perfect_film": "O at 2.05, 2.07, 2.07, 2.17 and 2.40 Å; nearest metal Zn at 3.05 Å", "moved_from_there_Å": 0.52, "s_electrons_gained_in_r²SCAN": 0.15, "initial-state_shift_in_r²SCAN_eV": 0.29, "of_which_the_change_from_the_perfect_film_eV": 0.32, "shift_with_the_hole_eV": {"r²SCAN": -0.37, "LAK": -0.38, "HSE06": -0.42}}], "other_atoms_within_4_Å": {"columns": "the atom (and its neighbours), its distance from the defect in Å, its initial-state shift in r²SCAN, and the change in that from the perfect film, in eV", "rows": ["Zn 26 (5 O) 1.84 0.55 0.54", "Zn 40 (3 O, was 5 O) 1.92 0.57 0.57", "Zn 19 (4 O) 2.30 0.23 -0.03", "O 131 (InZn3, was In2Zn2) 2.42 0.27 0.04", "O 117 (Zn4) 2.85 0.23 0.25", "O 106 (InZn3) 2.87 0.01 -0.10", "O 102 (Zn4, was InZn3) 3.00 -0.52 -0.10", "O 88 (InZn3) 3.01 -0.03 0.00", "O 112 (InZn3) 3.10 -0.11 -0.06", "O 116 (InZn3) 3.12 -0.10 0.01", "Zn 41 (5 O) 3.37 -0.07 0.02", "Zn 69 (4 O) 3.47 0.17 -0.16", "O 101 (In2Zn2) 3.53 -0.06 -0.12", "O 118 (InZn3) 3.59 -0.23 -0.03", "In 14 (5 O) 3.67 0.06 -0.06", "Zn 71 (4 O) 3.73 0.06 -0.47", "O 127 (In2Zn2) 3.78 -0.11 -0.08", "O 97 (Zn4) 3.83 -0.04 -0.03", "O 74 (InZn3) 3.96 -0.08 -0.07", "Zn 52 (4 O) 3.98 -0.24 0.10"]}, "initial-state_shifts_in_r²SCAN_of_the_cell's_80_O": {"mean_change_from_the_perfect_film_of_the_13_within_4_Å_eV": 0.01, "greatest_eV": {"here": 0.62, "at_the_same_sites_in_the_perfect_film": 0.61}, "number_over_+0.8_eV": {"here": 0, "at_the_same_sites_in_the_perfect_film": 0}}, "mean_seconds_for_one_hole_on_16_vCPUs,_with_the_last_two_starting_from_r²SCAN's_orbitals": {"the start in PBEsol": 162, "r²SCAN": 272, "LAK": 336, "HSE06": 1986}, "run_times": ["r²SCAN ground state, with core levels and field gradients, in VASP, 2 runs (152 to 153 atoms): 330 to 523 s each on 16 vCPUs (AMD EPYC, Intel Xeon).", "single points with a core hole in r²SCAN, then LAK, then HSE06, in VASP, 2 runs (152 atoms): 2,656 to 2,860 s each on 16 vCPUs (Intel Xeon).", "LAK ground state, with core levels and field gradients, in VASP (152 atoms): 492 s on 16 vCPUs (Intel Xeon).", "HSE06 ground state, with core levels and field gradients, in VASP (152 atoms): 1,869 s on 16 vCPUs (Intel Xeon)."]}